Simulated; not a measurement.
{"title": "Cl* + H* → HCl(g), at neighbouring atoms of two dimers in one row (Si–Cl and Si–H) on Si(001)-2×1, calculated in a cell of four dimers", "sort": "recombinative desorption", "process": "epitaxy on Si from the vapour, or its doping, pretreatment or contamination", "equation": "Cl* + H* → HCl(g)", "surface": "Si(001)-2×1, calculated in a cell of four dimers: rows of dimers, four to a cell. It is clean but for the reacting site. The site is neighbouring atoms of two dimers in one row (Si and Si), of which the first bears Cl and the second H. In the equation, * marks a group on the surface.", "series": [{"series": "recombinative desorption, as the face changes (reaction: Cl* + H* → HCl(g); crystal: Si; cover of the other sites: none; at neighbouring atoms of two dimers in one row (Si–Cl and Si–H))", "what_changes": "the face", "here": "(001)-2×1 in a cell of four dimers"}, {"series": "recombinative desorption, as the reaction changes (crystal: Si; face: (001)-2×1 in a cell of four dimers; cover of the other sites: none; site: neighbouring atoms of two dimers in one row)", "what_changes": "the reaction", "here": "Cl* + H* → HCl(g), at neighbouring atoms of two dimers in one row (Si–Cl and Si–H)"}, {"series": "recombinative desorption, as the site changes (reaction: Cl* + H* → HCl(g); crystal: Si; face: (001)-2×1 in a cell of four dimers; cover of the other sites: none)", "what_changes": "the site", "here": "at neighbouring atoms of two dimers in one row (Si–Cl and Si–H)"}, {"series": "recombinative desorption, as the cover of the other sites changes (reaction: Cl* + H* → HCl(g); crystal: Si; face: (001)-2×1 in a cell of four dimers; at neighbouring atoms of two dimers in one row (Si–Cl and Si–H))", "what_changes": "the cover of the other sites", "here": "none"}], "method": {"slab": "The slab has 7 atomic layers, and was built at the bulk's r²SCAN+rVV10 lattice constants. Its lowest two layers are held, as is the underside's ending of H. The top's reconstruction and cover were chosen, and weren't tested against others. For this record DFT relaxed all but the 32 held atoms of the slab's 74 (Si₅₆H₁₇Cl), in a periodic cell of 10.87 by 10.87 Å at 90° (1.18 nm²) that is 22.5 Å high.", "dft": "Plane-wave PAW DFT in our DFT code, with a cutoff of 510 eV (around which the plane waves fade out), a 2×2 mesh of k-points shifted from Γ by 0.5 and 0.5 of a step, Gaussian smearing of 0.02 eV and a dipole correction. Each gas is one molecule in a box, at the same cutoff. Structures were converged on r²SCAN+rVV10's own forces, to 0.03 eV/Å unless a doubt says otherwise, by our optimiser, in which a learned potential only chooses the next point. Each energy is then a single point with a search for lower electronic states, magnetic ones included. The values in HSE06-D3(BJ), rev-vdW-DF2 and RPBE are such single points on r²SCAN+rVV10's structures, and not those methods' own minima or saddles. RPBE has no dispersion term, so can put a state that dispersion binds, as it does a large adsorbed molecule, far too high.", "search": "Paths were searched with the potential PET-MAD (PET-MAD-S 1.6, learned from r²SCAN without spin), with D3(BJ) added. From 1 choice of reacting atoms it relaxed 80 poses with the bonds half made, tried to climb from 1 of them to saddles, and drove the bonds from 10 other starts, and found 10 paths, repeats included. One of the lowest paths was then tried in DFT. A lower path, or another reaction altogether, may exist.", "zero_point_terms": "They are harmonic, from the vibrations of 9 atoms at and around the reacting bonds, with all the others held. Each is for r²SCAN+rVV10's own states, and needn't suit a method whose value is between others."}, "known_errors": ["This sort of step missed our check against measurements. Against 6 measured barriers to the desorption of H₂ from Si, Ge and diamond, and of HCl and HBr from Ge, with zero-point terms added and the lowest of our mechanisms for each, r²SCAN+rVV10 was off by 0.33 eV on average (15% of their mean size), and too high in 4. On the same structures the error was 0.34 eV (15%) in HSE06-D3(BJ), 0.43 eV (19%) in rev-vdW-DF2, 0.49 eV (21%) in RPBE. Of 8 differences over 0.3 eV between those cases, r²SCAN+rVV10 had the right sign in 8, and was off by 0.63 eV (39%) on average. Most of the references rest on desorption peaks with an assumed prefactor, and are uncertain by about 15%. The largest misses, on diamond, are each for one mechanism. ", "In 94 random steps of this kind, a second search with two to four times the tries found a path more than 0.1 eV lower, or one with no barrier, in 6, where barriers averaged 1.0 eV. Six slower ones hadn't ended, and neither search can find a mechanism that wasn't among its routes.", "On our structures, mostly of non-metals, VASP's single points repeated 133 of r²SCAN+rVV10's barriers to 0.008 eV on average (1% of their mean size), and 159 reaction energies to 0.012 eV (1%). A finer k-mesh moved such values by under 0.01 eV on average (under 1%), and by 0.17 eV at most.", "Energies are electronic ones, extrapolated to no smearing, with no zero-point, thermal or entropy terms and no spin–orbit coupling. They hold for this slab and coverage, and the slab's size wasn't varied for this case."], "reacting_bonds": {"site_and_mechanism": "the two groups join and leave", "bonds_to_form": ["Cl74–H73"], "bonds_to_break": ["Si7–H73"], "bonds_free_to_break_or_stay": ["Si6–Cl74"]}, "outcome": "No saddle was found. The atoms were dragged into the product's bonding, and fell out of it when they were let go. So as far as it was followed, the step needs only the rise to the products apart. The rest of the way to the gas wasn't calculated.", "values": [{"quantity": "rise with no saddle", "definition": "The energy of the products apart less that of the surface before the step. r²SCAN+rVV10 found no saddle on the way. The other methods didn't test for one.", "eV": {"r²SCAN+rVV10": 2.8, "HSE06-D3(BJ)": 2.67, "rev-vdW-DF2": 2.35, "RPBE": 2.04}, "agreement": "The slab's 3 methods with dispersion span 0.45 eV, or 16% of r²SCAN+rVV10's value.", "zero_point_term_to_add_eV": {"r²SCAN+rVV10": -0.08}}, {"quantity": "reaction energy", "definition": "The energy of the products apart less that of the surface before the step. It's negative where the step releases energy. The surface after is the lowest of 3 relaxed forms.", "eV": {"r²SCAN+rVV10": 2.8, "HSE06-D3(BJ)": 2.67, "rev-vdW-DF2": 2.35, "RPBE": 2.04}, "agreement": "The slab's 3 methods with dispersion agree on the sign, and span 0.45 eV, or 16% of r²SCAN+rVV10's value. RPBE, without dispersion, has the same sign as r²SCAN+rVV10.", "zero_point_term_to_add_eV": {"r²SCAN+rVV10": -0.08}}], "notes": ["HSE06-D3(BJ)'s values are less sure, since the program warned of the surface before the step and the surface after the step (dispersion reference change)."], "states": {"about": "All of these are r²SCAN+rVV10's, unless a key names another method. An atom's number is its place in the cell, and a bonded neighbour is any atom within about 1.3 times the sum of the covalent radii, which at a saddle can be a mere contact. Energies count from the surface before the step, with any arriving gas far away. Stiff vibrations are the harmonic ones above 1300 cm⁻¹, of the atoms around the reacting bonds alone. Bader's charges are left out where their basins were doubtful, and on a slab with covalent bonds between like atoms, where their signs can mislead. Löwdin's are on another scale, and are too positive by the electrons that their orbitals miss, as their mean shows. Atoms' moments are Hirshfeld's. A slab's gap and edges are those of the whole thin slab at its k-points, surface states and underside included, so they aren't the material's own. Those points omit Γ, so they can overstate even the slab's gap, and serve only to compare states. Where a molecule has no bound empty level, its LUMO is a state of its box. The dipole is the whole cell's, and is positive where its positive end is on top.", "in_order": [{"state": "the surface before the step", "is": "a minimum", "energy_eV": 0.0, "lengths_Å": {"Cl74–H73": 3.9, "Si7–H73": 1.49, "Si6–Cl74": 2.08}, "stiff_vibrations_per_cm": [2173], "bonded_neighbours_Å": {"Si6": "Cl74 2.08, Si12 2.35, Si13 2.35, Si8 2.39", "Si7": "H73 1.49, Si13 2.35, Si15 2.36, Si2 2.40", "H73": "Si7 1.49", "Cl74": "Si6 2.08"}, "loewdin_charges_e": {"Si6": 0.39, "Si7": 0.17, "H73": -0.03, "Cl74": -0.24, "mean of all atoms": 0.04}, "moments_muB": {"cell": 0.0, "Si2": 0.56, "Si8": -0.55}, "gap_eV": {"r²SCAN+rVV10": 0.61, "HSE06-D3(BJ)": 0.95}, "band_edges_from_the_vacuum_eV": {"r²SCAN+rVV10": {"highest_filled": -5.3, "lowest_empty": -4.69}, "HSE06-D3(BJ)": {"highest_filled": -5.47, "lowest_empty": -4.52}}, "dipole_e_Å": -0.18}, {"state": "the path's start", "is": "a minimum", "energy_eV": 0.0, "lengths_Å": {"Cl74–H73": 3.89, "Si7–H73": 1.49, "Si6–Cl74": 2.08}}, {"state": "the path's end", "is": "no minimum, but the point to which the atoms were dragged", "energy_eV": 2.34, "lengths_Å": {"Cl74–H73": 1.61, "Si7–H73": 2.14, "Si6–Cl74": 2.22}}, {"state": "the surface after the step", "is": "a minimum", "bonded_neighbours_Å": {"Si6": "Si12 2.33, Si13 2.33, Si8 2.34", "Si7": "Si2 2.34, Si15 2.38, Si13 2.39"}, "loewdin_charges_e": {"Si6": 0.24, "Si7": -0.12, "mean of all atoms": 0.04}, "gap_eV": {"r²SCAN+rVV10": 0.45, "HSE06-D3(BJ)": 0.8}, "band_edges_from_the_vacuum_eV": {"r²SCAN+rVV10": {"highest_filled": -5.34, "lowest_empty": -4.9}, "HSE06-D3(BJ)": {"highest_filled": -5.5, "lowest_empty": -4.7}}, "dipole_e_Å": -0.16}, {"state": "the leaving gas", "is": "a molecule of HCl", "lengths_Å": {"Cl74–H73": 1.28}, "stiff_vibrations_per_cm": [2972], "bonded_neighbours_Å": {"H73": "Cl74 1.28", "Cl74": "H73 1.28"}, "loewdin_charges_e": {"H73": 0.28, "Cl74": -0.19, "mean of all atoms": 0.05}, "homo_lumo_gap_eV": {"r²SCAN+rVV10": 7.77, "HSE06-D3(BJ)": 8.29}}]}, "structures": {"about": "Positions in Å of the reacting groups and the atoms that hold them, with the vacuum along +z. The slab is periodic in its plane, so two bonded atoms may be printed a cell apart. The minima and saddles are r²SCAN+rVV10's.", "the path's start": "Si2 4.90 10.32 14.94; Si6 5.96 5.97 14.95; Si7 3.19 8.64 14.99; Si8 7.67 7.63 14.90; Si12 6.85 4.16 13.74; Si13 4.13 6.87 13.77; Si15 1.41 9.63 13.80; H73 2.84 8.27 16.39; Cl74 5.42 5.39 16.88", "the surface after the step": "Si2 4.74 10.17 14.53; Si6 6.14 6.14 14.53; Si7 3.17 8.60 15.26; Si8 7.71 7.71 15.26; Si12 6.94 4.08 13.80; Si13 4.08 6.95 13.80; Si15 1.51 9.51 13.80"}, "run_times": ["relaxations with the learned potential PET-MAD and D3(BJ) (74 atoms): 40 s on 8 vCPUs (AMD EPYC).", "r²SCAN+rVV10 relaxation in our DFT code, with the learned potential PET-MAD choosing the steps, 10 runs (72 to 74 atoms): 44 to 344 s each on 16 vCPUs (AMD EPYC, Intel Xeon).", "r²SCAN+rVV10 single point in our DFT code, with a search for lower electronic states, 12 runs (72 to 74 atoms): 111 to 729 s each on 16 vCPUs (AMD EPYC, Intel Xeon).", "search for the step's paths with the learned potential PET-MAD and D3(BJ) (74 atoms): 260 s on 16 vCPUs (AMD EPYC).", "r²SCAN+rVV10 search for saddles and their ends in our DFT code, with the learned potential PET-MAD choosing the steps (74 atoms): 1,829 s on 16 vCPUs (AMD EPYC).", "r²SCAN+rVV10 relaxation of a molecule in our DFT code, with the learned potential PET-MAD choosing the steps (2 atoms): 34 s on 8 vCPUs (Intel Xeon).", "r²SCAN+rVV10 single point of a molecule in our DFT code, with a search for lower electronic states (2 atoms): 42 s on 8 vCPUs (Intel Xeon).", "rev-vdW-DF2 single point of a molecule in our DFT code, with a search for lower electronic states (2 atoms): 17 s on 8 vCPUs (AMD EPYC).", "RPBE single point of a molecule in our DFT code, with a search for lower electronic states (2 atoms): 10 s on 8 vCPUs (AMD EPYC).", "HSE06-D3(BJ) single point of a molecule in our DFT code, with a search for lower electronic states (2 atoms): 19 s on 8 vCPUs (AMD EPYC).", "rev-vdW-DF2 single point in our DFT code, with a search for lower electronic states, 2 runs (72 to 74 atoms): 77 to 167 s each on 16 vCPUs (AMD EPYC, Intel Xeon).", "RPBE single point in our DFT code, with a search for lower electronic states, 2 runs (72 to 74 atoms): 40 to 60 s each on 16 vCPUs (AMD EPYC, Intel Xeon).", "HSE06-D3(BJ) single point in our DFT code, with a search for lower electronic states, 2 runs (72 to 74 atoms): 13 to 19 s each on one H200.", "r²SCAN+rVV10 force constants by finite differences in our DFT code, 2 runs (72 to 74 atoms): 197 to 1,246 s each on 16 vCPUs (AMD EPYC).", "r²SCAN+rVV10 force constants by finite differences in our DFT code (2 atoms): 34 s on 8 vCPUs (AMD EPYC)."]}